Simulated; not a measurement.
{"material": "Mo on N-terminated diamond(001)", "family": "contacts to diamond", "design": {"semiconductor": "diamond", "face": "(001)", "contact": "Mo", "termination": "N"}, "name": "Mo on N-terminated diamond(001)", "semiconductor": "diamond", "semiconductor_face": "(001)", "contact": "Mo", "contact_structure": "bcc", "contact_space_group": "Im-3m", "spin": "none, so any magnetic order is left out", "terminating_element": "N", "segregated_element": null, "method": "Periodic cells of alternating semiconductor and contact, each with two interfaces and its own orientation of the contact, which takes the strain. The learned potential PET-MAD chose each cell's endings and arrangement. Our DFT code then relaxed all but the semiconductor's middle in r²SCAN (PAW, 480 eV). A barrier joins r²SCAN's Fermi level to the bulk's HSE06 band edges through the electrostatic potential in that middle, with spin–orbit coupling in the valence edge. It and the interface energy are means of the cell's two interfaces. The interface energy is against the bulk semiconductor and the strained contact, whose strain energy is the learned potential's, at the chemical potentials given, which are in the middle of any range that is left free, and against the pure element for any added atoms. That with no reservoir has each cell at the potentials that favour it least, of those that the two crystals allow. A relaxation has settled once its forces are under 0.12 eV/Å and the next step promises under 0.03 eV, or once they are under 0.35 eV/Å and two steps have gained under 0.03 eV.", "check_against_measurements": {"summary": "This method failed its comparison with measurements on such contacts. Against published hole barriers of 38 contacts on bare or terminated diamond, it was 0.62 eV off (root mean square), and 0.31 eV too high on average. The difference between two contacts or terminations was 0.66 eV off, which ties with the 0.67 eV of predicting none. Compounds and interface energies are unchecked. That comparison came before terminated faces were made to keep their order, and a rerun of most of those cases was no better. The calculated gap is 5.30 eV, against a measured 5.47 (as quoted by Baumann and Nemanich, Journal of Applied Physics 83, 2072, 1998). So these values are this method's, and aren't known to be a real contact's.", "properties": {}}, "notes": ["every interface is clean and at 0 K; the search lets the outer 3 to 4 Å of each crystal mix, which for a reactive metal can take up most or all of the contact, as that may be only 11 Å thick", "the search is short and can miss the lowest arrangement, and the barriers have no image lowering or band bending", "the k-mesh is shifted to leave out the zone's centre, so states at a band's very edge aren't sampled; a negative barrier means that the Fermi level lies in the band, and its size is rough", "VASP supplied the band edges' small steps from the k-mesh to the true extrema, and the spin–orbit shift", "each face has one terminating atom for each of its outer atoms, and the search favoured arrangements that keep that layer on it under the contact"], "electron_barrier_eV": 3.34, "hole_barrier_eV": 1.96, "hse06_band_gap_eV": 5.3, "interface_energy_J_per_m2": 2.8, "interface_energy_with_no_reservoir_J_per_m2": 2.8, "values_are": "means over the cells", "cells_without_a_result": 0, "barrier_standard_error_eV": 0.1, "barrier_standard_error_is": "from the 0.17 eV by which such a contact's cells usually scatter", "chemical_potentials_against_the_elements_eV": {"C": 0.0, "Mo": 0.0}, "cells": [{"contact_face": "(110)", "contact_strains_percent": [3.8, -2.1], "area_angstrom2": 57.1, "formula": "C180Mo48N18", "electron_barrier_eV": 3.27, "hole_barrier_eV": 2.02, "interface_energy_J_per_m2": 2.76, "k_mesh": [4, 4, 1], "largest_force_eV_per_angstrom": 0.27, "relaxation_settled": true, "thickest_mixed_layer_angstrom": 0.0, "contact_atoms": 48, "contact_atoms_over_3.6_angstrom_from_the_semiconductors": 32, "structure_from_the_learned_potential": {"lattice_angstrom": [[-7.553, 0.0, 0.0], [-2.518, -7.553, 0.0], [-1.033, -0.066, 33.015]], "species": ["Mo", "Mo", "Mo", "Mo", "Mo", "Mo", "Mo", "Mo", "Mo", "Mo", "Mo", "Mo", "Mo", "Mo", "Mo", "Mo", "N", "N", "N", "N", "N", "N", "N", "N", "N", "C", "C", "C", "C", "C", "C", "C", "C", "C", "C", "C", "C", "C", "C", "C", "C", "C", "C", "C", "C", "C", "C", "C", "C", "C", "C", "C", "C", "C", "C", "C", "C", "C", "C", "C", "C", "C", "C", "C", "C", "C", "C", "C", "C", "C", "C", "C", "C", "C", "C", "C", "C", "C", "C", "C", "C", "C", "C", "C", "C", "C", "C", "C", "C", "C", "C", "C", "C", "C", "C", "C", "C", "C", "C", "C", "C", "C", "C", "C", "C", "C", "C", "C", "C", "C", "C", "C", "C", "C", "C", "C", "C", "C", "C", "C", "C", "C", "C", "C", "C", "C", "C", "C", "C", "C", "C", "C", "C", "C", "C", "C", "C", "C", "C", "C", "C", "C", "C", "C", "C", "C", "C", "C", "C", "C", "C", "C", "C", "C", "C", "C", "C", "C", "C", "C", "C", "C", "C", "C", "C", "C", "C", "C", "C", "C", "C", "C", "C", "C", "C", "C", "C", "C", "C", "C", "C", "C", "C", "C", "C", "C", "C", "C", "C", "C", "C", "C", "C", "C", "C", "C", "C", "C", "C", "C", "C", "C", "C", "C", "C", "N", "N", "N", "N", "N", "N", "N", "N", "N", "Mo", "Mo", "Mo", "Mo", "Mo", "Mo", "Mo", "Mo", "Mo", "Mo", "Mo", "Mo", "Mo", "Mo", "Mo", "Mo", "Mo", "Mo", "Mo", "Mo", "Mo", "Mo", "Mo", "Mo", "Mo", "Mo", "Mo", "Mo", "Mo", "Mo", "Mo", "Mo"], "cartesian_positions_angstrom": [[-6.404, -5.462, -12.768], [-8.93, -7.4, -12.767], [-6.418, -2.638, -12.749], [-8.95, -4.567, -12.739], [-3.877, -0.745, -12.725], [-3.907, -6.478, -12.713], [-1.401, -1.761, -12.68], [-3.879, -3.561, -12.655], [-5.182, -4.377, -10.642], [-7.64, -6.351, -10.553], [-7.729, -3.685, -10.542], [-7.675, -1.016, -10.524], [-5.085, -1.456, -10.513], [-2.684, -5.819, -10.459], [-5.134, -7.104, -10.45], [-2.791, -2.811, -10.015], [-3.692, -4.485, -9.309], [-6.302, -3.787, -8.883], [-6.338, -1.239, -8.856], [-8.862, -6.228, -8.848], [-6.341, -6.296, -8.846], [-3.814, -1.145, -8.832], [-3.819, -6.547, -8.817], [-1.266, -1.34, -8.784], [-1.308, -3.706, -8.758], [-3.808, -5.217, -8.084], [-6.297, -2.523, -8.033], [-3.708, -2.338, -8.036], [-6.315, -5.035, -8.034], [-8.832, -7.539, -8.009], [-6.316, -7.506, -7.993], [-8.836, -5.008, -7.984], [-1.259, -0.108, -7.956], [-1.224, -2.514, -7.918], [-5.01, -2.514, -7.179], [-5.049, -5.053, -7.155], [-2.543, -5.054, -7.141], [-7.561, -5.022, -7.116], [-7.568, -7.542, -7.108], [-2.51, -2.473, -7.083], [-7.545, -0.033, -7.088], [-7.526, -2.525, -7.08], [-2.529, -0.009, -7.086], [-5.016, -3.781, -6.276], [-5.031, -1.258, -6.234], [-2.553, -3.774, -6.248], [-5.037, -6.297, -6.228], [-7.568, -6.284, -6.227], [-2.524, -6.301, -6.232], [-7.547, -3.782, -6.211], [-7.53, -1.266, -6.197], [-2.524, -1.246, -6.184], [-1.277, -3.781, -5.348], [-3.785, -3.779, -5.353], [-3.784, -1.257, -5.324], [-8.819, -6.294, -5.338], [-6.298, -6.291, -5.349], [-6.277, -3.78, -5.352], [-6.278, -1.27, -5.331], [-3.78, -6.299, -5.33], [-1.256, -1.253, -5.322], [-3.785, -5.034, -4.448], [-8.814, -5.038, -4.452], [-6.285, -2.525, -4.445], [-3.784, -2.521, -4.45], [-6.288, -5.038, -4.457], [-1.254, -0.008, -4.432], [-1.263, -2.516, -4.451], [-3.778, 0.008, -4.444], [-8.81, -7.557, -4.446], [-2.518, -5.036, -3.561], [-2.518, -2.518, -3.561], [-7.553, -5.036, -3.561], [-7.553, -2.518, -3.561], [-7.553, 0.0, -3.561], [-5.036, -5.036, -3.561], [-5.036, -2.518, -3.561], [-5.036, 0.0, -3.561], [-2.518, 0.0, -3.561], [-2.518, -3.777, -2.67], [-2.518, -1.259, -2.67], [-7.553, -3.777, -2.67], [-7.553, -1.259, -2.67], [-2.518, -6.294, -2.67], [-5.036, -3.777, -2.67], [-5.036, -1.259, -2.67], [-7.553, -6.294, -2.67], [-5.036, -6.294, -2.67], [-8.812, -6.294, -1.78], [-1.259, -3.777, -1.78], [-6.294, -6.294, -1.78], [-6.294, -3.777, -1.78], [-6.294, -1.259, -1.78], [-3.777, -6.294, -1.78], [-3.777, -3.777, -1.78], [-3.777, -1.259, -1.78], [-1.259, -1.259, -1.78], [-8.812, -5.036, -0.89], [-1.259, -2.518, -0.89], [-6.294, -5.036, -0.89], [-6.294, -2.518, -0.89], [-6.294, 0.0, -0.89], [-3.777, -5.036, -0.89], [-3.777, -2.518, -0.89], [-3.777, 0.0, -0.89], [-1.259, 0.0, -0.89], [-7.553, -7.553, 0.0], [-7.553, -5.036, 0.0], [-5.036, -7.553, 0.0], [-5.036, -5.036, 0.0], [-5.036, -2.518, 0.0], [-2.518, -7.553, 0.0], [-2.518, -5.036, 0.0], [-2.518, -2.518, 0.0], [-7.553, -2.518, 0.0], [-7.553, -6.294, 0.89], [-7.553, -3.777, 0.89], [-5.036, -6.294, 0.89], [-5.036, -3.777, 0.89], [-5.036, -1.259, 0.89], [-2.518, -6.294, 0.89], [-2.518, -3.777, 0.89], [-2.518, -1.259, 0.89], [-7.553, -1.259, 0.89], [-3.777, -1.259, 1.78], [-6.294, -6.294, 1.78], [-1.259, -1.259, 1.78], [-3.777, -6.294, 1.78], [-3.777, -3.777, 1.78], [-6.294, -1.259, 1.78], [-8.812, -6.294, 1.78], [-8.812, -3.777, 1.78], [-6.294, -3.777, 1.78], [-6.294, -7.553, 2.67], [-6.294, -5.036, 2.67], [-3.777, -7.553, 2.67], [-3.777, -5.036, 2.67], [-3.777, -2.518, 2.67], [-8.812, -7.553, 2.67], [-8.812, -5.036, 2.67], [-1.259, -2.518, 2.67], [-6.294, -2.518, 2.67], [-2.518, -2.518, 3.561], [-2.518, 0.0, 3.561], [-7.553, -2.518, 3.561], [-2.518, -7.553, 3.561], [-2.518, -5.036, 3.561], [-5.036, -2.518, 3.561], [-7.553, -7.553, 3.561], [-7.553, -5.036, 3.561], [-5.036, -5.036, 3.561], [-2.518, -1.251, 4.447], [-2.528, -3.782, 4.445], [-5.035, -1.262, 4.445], [-7.559, -6.296, 4.448], [-5.037, -3.778, 4.448], [-7.558, -3.773, 4.446], [-5.038, -6.29, 4.446], [-2.519, -6.3, 4.452], [-7.559, -1.254, 4.45], [-1.268, -1.256, 5.343], [-6.299, -3.783, 5.336], [-1.269, -3.777, 5.336], [-3.775, -1.252, 5.341], [-3.78, -6.301, 5.338], [-3.779, -3.779, 5.344], [-6.299, -6.301, 5.336], [-8.814, -6.294, 5.346], [-6.29, -1.253, 5.334], [-1.272, -2.515, 6.216], [-6.299, -5.048, 6.223], [-3.775, -2.516, 6.22], [-6.296, -2.514, 6.21], [-3.782, -5.048, 6.228], [-1.253, 0.004, 6.24], [-8.823, -5.035, 6.235], [-3.77, 0.006, 6.24], [-8.816, -7.551, 6.235], [-5.021, -2.526, 7.089], [-7.574, -2.509, 7.088], [-5.047, -5.05, 7.105], [-7.567, -5.03, 7.112], [-2.508, -7.556, 7.136], [-2.522, -2.536, 7.117], [-7.538, -7.537, 7.124], [-2.528, -5.034, 7.139], [-5.037, -7.553, 7.137], [-7.588, -3.745, 7.96], [-5.044, -3.785, 7.962], [-5.017, -1.254, 7.985], [-2.505, -1.279, 8.0], [-7.554, -1.267, 8.003], [-2.513, -6.307, 8.02], [-7.547, -6.263, 8.036], [-5.041, -6.302, 8.043], [-2.542, -3.775, 8.061], [-6.333, -3.673, 8.781], [-3.756, -1.341, 8.796], [-6.264, -1.261, 8.877], [-8.796, -6.321, 8.913], [-1.261, -3.776, 8.914], [-3.779, -6.35, 8.913], [-1.257, -1.268, 8.921], [-3.838, -3.945, 8.922], [-6.287, -6.102, 8.984], [-6.281, -4.761, 9.643], [-6.236, -2.516, 9.66], [-3.754, -5.127, 9.727], [-6.236, -0.061, 9.742], [-8.76, -5.068, 9.762], [-1.27, -2.523, 9.769], [-1.281, -0.004, 9.77], [-3.732, -1.559, 10.047], [-6.414, -6.735, 10.284], [-4.875, -3.748, 10.974], [-7.335, -5.282, 11.367], [-4.886, -0.609, 11.392], [-2.464, -4.812, 11.415], [-7.422, -2.604, 11.437], [-9.97, -7.511, 11.47], [-2.428, -1.97, 11.495], [-4.874, -6.68, 11.564], [-3.682, -2.769, 13.564], [-6.18, -7.419, 13.638], [-6.16, -4.559, 13.638], [-6.158, -1.76, 13.646], [-8.683, -3.688, 13.664], [-3.667, -5.573, 13.671], [-8.708, -6.472, 13.675], [-1.159, -0.889, 13.682], [-7.435, -5.559, 15.843], [-9.956, -7.448, 15.851], [-7.439, -2.728, 15.848], [-4.92, -6.498, 15.859], [-2.42, -1.787, 15.845], [-2.407, -4.599, 15.856], [-4.928, -0.855, 15.847], [-4.927, -3.67, 15.842], [-8.705, -6.508, 18.083], [-1.156, -0.84, 18.096], [-8.704, -3.662, 18.091], [-6.184, -7.46, 18.099], [-3.663, -2.721, 18.098], [-3.67, -5.542, 18.094], [-6.174, -1.796, 18.084], [-6.175, -4.612, 18.084]]}, "structure_relaxed_in_r2scan": {"lattice_angstrom": [[-7.553, 0.0, 0.0], [-2.518, -7.553, 0.0], [-0.956, -0.088, 32.998]], "species": ["Mo", "Mo", "Mo", "Mo", "Mo", "Mo", "Mo", "Mo", "Mo", "Mo", "Mo", "Mo", "Mo", "Mo", "Mo", "Mo", "N", "N", "N", "N", "N", "N", "N", "N", "N", "C", "C", "C", "C", "C", "C", "C", "C", "C", "C", "C", "C", "C", "C", "C", "C", "C", "C", "C", "C", "C", "C", "C", "C", "C", "C", "C", "C", "C", "C", "C", "C", "C", "C", "C", "C", "C", "C", "C", "C", "C", "C", "C", "C", "C", "C", "C", "C", "C", "C", "C", "C", "C", "C", "C", "C", "C", "C", "C", "C", "C", "C", "C", "C", "C", "C", "C", "C", "C", "C", "C", "C", "C", "C", "C", "C", "C", "C", "C", "C", "C", "C", "C", "C", "C", "C", "C", "C", "C", "C", "C", "C", "C", "C", "C", "C", "C", "C", "C", "C", "C", "C", "C", "C", "C", "C", "C", "C", "C", "C", "C", "C", "C", "C", "C", "C", "C", "C", "C", "C", "C", "C", "C", "C", "C", "C", "C", "C", "C", "C", "C", "C", "C", "C", "C", "C", "C", "C", "C", "C", "C", "C", "C", "C", "C", "C", "C", "C", "C", "C", "C", "C", "C", "C", "C", "C", "C", "C", "C", "C", "C", "C", "C", "C", "C", "C", "C", "C", "C", "C", "C", "C", "C", "C", "C", "C", "C", "C", "C", "C", "N", "N", "N", "N", "N", "N", "N", "N", "N", "Mo", "Mo", "Mo", "Mo", "Mo", "Mo", "Mo", "Mo", "Mo", "Mo", "Mo", "Mo", "Mo", "Mo", "Mo", "Mo", "Mo", "Mo", "Mo", "Mo", "Mo", "Mo", "Mo", "Mo", "Mo", "Mo", "Mo", "Mo", "Mo", "Mo", "Mo", "Mo"], "cartesian_positions_angstrom": [[-6.43, -5.438, -12.797], [-8.935, -7.363, -12.793], [-6.443, -2.614, -12.773], [-8.973, -4.525, -12.745], [-3.906, -0.723, -12.739], [-3.932, -6.445, -12.764], [-1.419, -1.708, -12.705], [-3.903, -3.552, -12.704], [-5.171, -4.362, -10.665], [-7.659, -6.325, -10.576], [-7.731, -3.667, -10.556], [-7.677, -0.977, -10.529], [-5.086, -1.483, -10.553], [-2.71, -5.866, -10.477], [-5.162, -7.08, -10.473], [-2.828, -2.816, -10.024], [-3.673, -4.491, -9.331], [-6.287, -3.786, -8.9], [-6.332, -1.234, -8.877], [-8.874, -6.238, -8.861], [-6.339, -6.282, -8.86], [-3.793, -1.126, -8.847], [-3.839, -6.547, -8.818], [-1.284, -1.347, -8.784], [-1.32, -3.718, -8.775], [-3.8, -5.225, -8.101], [-6.278, -2.518, -8.04], [-3.695, -2.331, -8.062], [-6.315, -5.029, -8.037], [-8.843, -7.538, -8.01], [-6.315, -7.492, -7.998], [-8.841, -5.014, -7.995], [-1.281, -0.12, -7.965], [-1.217, -2.517, -7.928], [-4.995, -2.511, -7.194], [-5.042, -5.041, -7.17], [-2.546, -5.062, -7.145], [-7.564, -5.024, -7.124], [-7.573, -7.537, -7.121], [-2.508, -2.478, -7.094], [-7.561, -0.035, -7.099], [-7.515, -2.525, -7.094], [-2.534, -0.01, -7.083], [-5.011, -3.774, -6.279], [-5.031, -1.259, -6.248], [-2.548, -3.776, -6.25], [-5.038, -6.288, -6.236], [-7.568, -6.286, -6.234], [-2.526, -6.308, -6.236], [-7.543, -3.778, -6.225], [-7.533, -1.271, -6.207], [-2.521, -1.254, -6.19], [-1.266, -3.778, -5.348], [-3.78, -3.778, -5.351], [-3.781, -1.255, -5.331], [-8.82, -6.292, -5.34], [-6.3, -6.289, -5.345], [-6.281, -3.784, -5.355], [-6.282, -1.264, -5.335], [-3.778, -6.292, -5.341], [-1.253, -1.257, -5.322], [-3.781, -5.036, -4.454], [-8.817, -5.035, -4.453], [-6.286, -2.524, -4.454], [-3.785, -2.517, -4.455], [-6.286, -5.036, -4.453], [-1.255, 0.001, -4.446], [-1.26, -2.518, -4.448], [-3.781, 0.005, -4.448], [-8.81, -7.552, -4.45], [-2.518, -5.036, -3.561], [-2.518, -2.518, -3.561], [-7.553, -5.036, -3.561], [-7.553, -2.518, -3.561], [-7.553, 0.0, -3.561], [-5.036, -5.036, -3.561], [-5.036, -2.518, -3.561], [-5.036, 0.0, -3.561], [-2.518, 0.0, -3.561], [-2.518, -3.777, -2.67], [-2.518, -1.259, -2.67], [-7.553, -3.777, -2.67], [-7.553, -1.259, -2.67], [-2.518, -6.294, -2.67], [-5.036, -3.777, -2.67], [-5.036, -1.259, -2.67], [-7.553, -6.294, -2.67], [-5.036, -6.294, -2.67], [-8.812, -6.294, -1.78], [-1.259, -3.777, -1.78], [-6.294, -6.294, -1.78], [-6.294, -3.777, -1.78], [-6.294, -1.259, -1.78], [-3.777, -6.294, -1.78], [-3.777, -3.777, -1.78], [-3.777, -1.259, -1.78], [-1.259, -1.259, -1.78], [-8.812, -5.036, -0.89], [-1.259, -2.518, -0.89], [-6.294, -5.036, -0.89], [-6.294, -2.518, -0.89], [-6.294, 0.0, -0.89], [-3.777, -5.036, -0.89], [-3.777, -2.518, -0.89], [-3.777, 0.0, -0.89], [-1.259, 0.0, -0.89], [-7.553, -7.553, 0.0], [-7.553, -5.036, 0.0], [-5.036, -7.553, 0.0], [-5.036, -5.036, 0.0], [-5.036, -2.518, 0.0], [-2.518, -7.553, 0.0], [-2.518, -5.036, 0.0], [-2.518, -2.518, 0.0], [-7.553, -2.518, 0.0], [-7.553, -6.294, 0.89], [-7.553, -3.777, 0.89], [-5.036, -6.294, 0.89], [-5.036, -3.777, 0.89], [-5.036, -1.259, 0.89], [-2.518, -6.294, 0.89], [-2.518, -3.777, 0.89], [-2.518, -1.259, 0.89], [-7.553, -1.259, 0.89], [-3.777, -1.259, 1.78], [-6.294, -6.294, 1.78], [-1.259, -1.259, 1.78], [-3.777, -6.294, 1.78], [-3.777, -3.777, 1.78], [-6.294, -1.259, 1.78], [-8.812, -6.294, 1.78], [-8.812, -3.777, 1.78], [-6.294, -3.777, 1.78], [-6.294, -7.553, 2.67], [-6.294, -5.036, 2.67], [-3.777, -7.553, 2.67], [-3.777, -5.036, 2.67], [-3.777, -2.518, 2.67], [-8.812, -7.553, 2.67], [-8.812, -5.036, 2.67], [-1.259, -2.518, 2.67], [-6.294, -2.518, 2.67], [-2.518, -2.518, 3.561], [-2.518, 0.0, 3.561], [-7.553, -2.518, 3.561], [-2.518, -7.553, 3.561], [-2.518, -5.036, 3.561], [-5.036, -2.518, 3.561], [-7.553, -7.553, 3.561], [-7.553, -5.036, 3.561], [-5.036, -5.036, 3.561], [-2.517, -1.254, 4.448], [-2.517, -3.781, 4.451], [-5.03, -1.259, 4.452], [-7.552, -6.297, 4.45], [-5.03, -3.777, 4.453], [-7.556, -3.778, 4.449], [-5.035, -6.293, 4.453], [-2.517, -6.295, 4.452], [-7.554, -1.255, 4.457], [-1.269, -1.255, 5.344], [-6.294, -3.779, 5.336], [-1.261, -3.776, 5.342], [-3.768, -1.255, 5.342], [-3.774, -6.298, 5.344], [-3.77, -3.781, 5.345], [-6.296, -6.298, 5.34], [-8.812, -6.293, 5.342], [-6.286, -1.253, 5.342], [-1.266, -2.516, 6.222], [-6.3, -5.043, 6.22], [-3.767, -2.519, 6.224], [-6.289, -2.516, 6.22], [-3.778, -5.044, 6.236], [-1.257, 0.004, 6.241], [-8.817, -5.036, 6.236], [-3.771, 0.004, 6.236], [-8.8, -7.544, 6.238], [-5.012, -2.522, 7.101], [-7.57, -2.502, 7.099], [-5.049, -5.05, 7.111], [-7.56, -5.021, 7.118], [-2.508, -7.555, 7.129], [-2.517, -2.538, 7.132], [-7.528, -7.528, 7.133], [-2.522, -5.04, 7.146], [-5.04, -7.555, 7.137], [-7.588, -3.741, 7.972], [-5.038, -3.791, 7.972], [-5.004, -1.245, 7.991], [-2.502, -1.282, 8.009], [-7.546, -1.255, 8.013], [-2.506, -6.312, 8.027], [-7.535, -6.255, 8.046], [-5.039, -6.304, 8.05], [-2.546, -3.783, 8.078], [-6.329, -3.667, 8.787], [-3.749, -1.309, 8.811], [-6.251, -1.25, 8.873], [-8.784, -6.307, 8.915], [-1.263, -3.771, 8.922], [-3.774, -6.367, 8.922], [-1.252, -1.268, 8.926], [-3.848, -3.964, 8.954], [-6.279, -6.09, 8.998], [-6.248, -4.747, 9.66], [-6.206, -2.498, 9.658], [-3.761, -5.159, 9.747], [-6.212, -0.048, 9.739], [-8.766, -5.061, 9.766], [-1.256, -2.517, 9.782], [-1.277, -0.019, 9.785], [-3.759, -1.58, 10.065], [-6.397, -6.734, 10.295], [-4.834, -3.614, 10.967], [-7.336, -5.288, 11.382], [-4.875, -0.582, 11.391], [-2.432, -4.73, 11.438], [-7.384, -2.607, 11.439], [-9.936, -7.491, 11.477], [-2.388, -1.92, 11.504], [-4.845, -6.671, 11.553], [-3.641, -2.72, 13.587], [-6.134, -7.408, 13.659], [-6.106, -4.566, 13.621], [-6.117, -1.751, 13.631], [-8.647, -3.662, 13.674], [-3.617, -5.543, 13.654], [-8.672, -6.469, 13.685], [-1.1, -0.873, 13.686], [-7.39, -5.54, 15.855], [-9.909, -7.428, 15.849], [-7.396, -2.719, 15.843], [-4.868, -6.495, 15.853], [-2.37, -1.777, 15.857], [-2.367, -4.586, 15.861], [-4.887, -0.832, 15.838], [-4.88, -3.659, 15.844], [-8.658, -6.496, 18.038], [-1.102, -0.832, 18.05], [-8.658, -3.648, 18.056], [-6.134, -7.438, 18.052], [-3.622, -2.706, 18.054], [-3.61, -5.546, 18.056], [-6.121, -1.78, 18.05], [-6.126, -4.593, 18.033]]}}, {"contact_face": "(110)", "contact_strains_percent": [3.8, -2.1], "area_angstrom2": 57.1, "formula": "C162Mo48N18", "electron_barrier_eV": 3.46, "hole_barrier_eV": 1.83, "interface_energy_J_per_m2": 2.9, "k_mesh": [6, 4, 1], "largest_force_eV_per_angstrom": 0.237, "relaxation_settled": true, "thickest_mixed_layer_angstrom": 0.0, "contact_atoms": 48, "contact_atoms_over_3.6_angstrom_from_the_semiconductors": 32, "structure_from_the_learned_potential": {"lattice_angstrom": [[2.518, 5.035, 0.0], [-10.071, 2.518, 0.0], [3.612, -1.789, 31.347]], "species": ["Mo", "Mo", "Mo", "Mo", "Mo", "Mo", "Mo", "Mo", "Mo", "Mo", "Mo", "Mo", "Mo", "Mo", "Mo", "Mo", "N", "N", "N", "N", "N", "N", "N", "N", "N", "C", "C", "C", "C", "C", "C", "C", "C", "C", "C", "C", "C", "C", "C", "C", "C", "C", "C", "C", "C", "C", "C", "C", "C", "C", "C", "C", "C", "C", "C", "C", "C", "C", "C", "C", "C", "C", "C", "C", "C", "C", "C", "C", "C", "C", "C", "C", "C", "C", "C", "C", "C", "C", "C", "C", "C", "C", "C", "C", "C", "C", "C", "C", "C", "C", "C", "C", "C", "C", "C", "C", "C", "C", "C", "C", "C", "C", "C", "C", "C", "C", "C", "C", "C", "C", "C", "C", "C", "C", "C", "C", "C", "C", "C", "C", "C", "C", "C", "C", "C", "C", "C", "C", "C", "C", "C", "C", "C", "C", "C", "C", "C", "C", "C", "C", "C", "C", "C", "C", "C", "C", "C", "C", "C", "C", "C", "C", "C", "C", "C", "C", "C", "C", "C", "C", "C", "C", "C", "C", "C", "C", "C", "C", "C", "C", "C", "C", "C", "C", "C", "C", "C", "C", "C", "C", "C", "C", "C", "C", "C", "C", "C", "N", "N", "N", "N", "N", "N", "N", "N", "N", "Mo", "Mo", "Mo", "Mo", "Mo", "Mo", "Mo", "Mo", "Mo", "Mo", "Mo", "Mo", "Mo", "Mo", "Mo", "Mo", "Mo", "Mo", "Mo", "Mo", "Mo", "Mo", "Mo", "Mo", "Mo", "Mo", "Mo", "Mo", "Mo", "Mo", "Mo", "Mo"], "cartesian_positions_angstrom": [[0.2, 5.596, -11.946], [-3.02, 4.951, -11.994], [-6.138, 4.351, -11.97], [-4.269, 2.439, -11.964], [-4.883, 6.854, -11.961], [-7.976, 6.303, -11.872], [-1.035, 3.047, -11.845], [-9.244, 3.755, -11.807], [-7.553, 4.052, -9.743], [-4.696, 4.087, -9.72], [-6.03, 1.52, -9.658], [-1.921, 3.974, -9.639], [-3.341, 1.425, -9.606], [-6.314, 6.54, -9.594], [0.895, 3.837, -9.56], [-0.605, 1.507, -9.147], [-7.275, 2.469, -8.519], [-4.735, 2.504, -8.484], [-2.265, 2.484, -8.315], [-6.222, 5.048, -8.025], [-3.713, 5.128, -8.01], [-8.639, 5.055, -7.972], [-1.242, 5.071, -7.948], [-9.194, 2.551, -7.866], [1.174, 5.084, -7.838], [-7.824, 2.54, -7.222], [0.148, 2.435, -7.2], [-4.987, 5.057, -7.161], [-7.482, 5.047, -7.127], [-2.489, 5.068, -7.125], [-4.521, 2.529, -7.089], [-0.045, 5.048, -7.081], [-2.826, 2.523, -6.998], [2.356, 4.997, -6.987], [-5.067, 6.311, -6.286], [-7.557, 3.772, -6.278], [-4.953, 3.787, -6.269], [-0.002, 3.739, -6.273], [-4.976, 1.28, -6.243], [-2.532, 3.797, -6.21], [-0.009, 1.252, -6.18], [-2.557, 1.256, -6.169], [-7.577, 6.262, -6.166], [-6.272, 3.746, -5.402], [-3.77, 6.345, -5.388], [-1.255, 3.754, -5.366], [-6.296, 6.28, -5.337], [-8.807, 3.76, -5.325], [-1.273, 1.289, -5.322], [1.24, 3.741, -5.312], [-3.766, 3.821, -5.305], [-3.779, 1.229, -5.289], [-6.29, 2.529, -4.473], [-6.286, 5.016, -4.47], [-3.771, 5.06, -4.456], [1.249, 5.037, -4.446], [-8.798, 2.505, -4.445], [-1.267, 2.53, -4.446], [-1.259, 5.015, -4.433], [1.249, 2.5, -4.437], [-3.777, 2.515, -4.431], [-7.553, 2.518, -3.561], [-7.553, 5.036, -3.561], [-5.036, 2.518, -3.561], [-5.036, 5.036, -3.561], [-2.518, 2.518, -3.561], [-2.518, 5.036, -3.561], [0.0, 0.0, -3.561], [0.0, 2.518, -3.561], [0.0, 5.036, -3.561], [-7.553, 3.777, -2.67], [-7.553, 6.294, -2.67], [-5.036, 3.777, -2.67], [-5.036, 6.294, -2.67], [-2.518, 3.777, -2.67], [-5.036, 1.259, -2.67], [0.0, 1.259, -2.67], [0.0, 3.777, -2.67], [-2.518, 1.259, -2.67], [-3.777, 6.294, -1.78], [-6.294, 3.777, -1.78], [-3.777, 1.259, -1.78], [-3.777, 3.777, -1.78], [-1.259, 1.259, -1.78], [-1.259, 3.777, -1.78], [-6.294, 6.294, -1.78], [-8.812, 3.777, -1.78], [1.259, 3.777, -1.78], [-6.294, 2.518, -0.89], [-6.294, 5.036, -0.89], [-3.777, 2.518, -0.89], [-3.777, 5.036, -0.89], [-1.259, 2.518, -0.89], [-1.259, 5.036, -0.89], [-8.812, 2.518, -0.89], [1.259, 2.518, -0.89], [1.259, 5.036, -0.89], [-2.518, 5.036, 0.0], [-5.036, 2.518, 0.0], [0.0, 5.036, 0.0], [-2.518, 2.518, 0.0], [0.0, 0.0, 0.0], [0.0, 2.518, 0.0], [-5.036, 5.036, 0.0], [-7.553, 2.518, 0.0], [-7.553, 5.036, 0.0], [-2.518, 6.294, 0.89], [-5.036, 3.777, 0.89], [-2.518, 1.259, 0.89], [-2.518, 3.777, 0.89], [0.0, 1.259, 0.89], [0.0, 3.777, 0.89], [-5.036, 6.294, 0.89], [-7.553, 3.777, 0.89], [-7.553, 6.294, 0.89], [-1.259, 3.777, 1.78], [-3.777, 1.259, 1.78], [1.259, 3.777, 1.78], [-1.259, 1.259, 1.78], [-6.294, 6.294, 1.78], [-8.812, 3.777, 1.78], [-3.777, 3.777, 1.78], [-3.777, 6.294, 1.78], [-6.294, 3.777, 1.78], [-1.259, 5.036, 2.67], [-3.777, 2.518, 2.67], [1.259, 5.036, 2.67], [-1.259, 2.518, 2.67], [-8.812, 2.518, 2.67], [1.259, 2.518, 2.67], [-3.777, 5.036, 2.67], [-6.294, 2.518, 2.67], [-6.294, 5.036, 2.67], [0.0, 2.518, 3.561], [0.0, 5.036, 3.561], [-7.553, 5.036, 3.561], [0.0, 0.0, 3.561], [-5.036, 5.036, 3.561], [-7.553, 2.518, 3.561], [-2.518, 2.518, 3.561], [-2.518, 5.036, 3.561], [-5.036, 2.518, 3.561], [-2.518, 6.299, 4.431], [-2.518, 3.768, 4.436], [-2.516, 1.258, 4.436], [-5.042, 3.784, 4.442], [0.006, 3.769, 4.453], [-5.042, 6.299, 4.457], [-0.001, 1.258, 4.461], [-7.555, 3.776, 4.461], [-7.556, 6.297, 4.472], [-3.773, 1.258, 5.308], [-3.781, 3.775, 5.306], [-3.773, 6.3, 5.313], [-1.262, 3.767, 5.319], [-6.298, 3.782, 5.343], [-1.263, 1.255, 5.335], [1.262, 3.763, 5.377], [-6.3, 6.303, 5.371], [-8.813, 3.782, 5.372], [-3.78, 2.521, 6.183], [-1.273, 5.026, 6.184], [-3.772, 5.04, 6.18], [-6.283, 2.516, 6.212], [-1.262, 2.509, 6.222], [-6.287, 5.03, 6.247], [1.249, 5.043, 6.245], [-8.817, 2.551, 6.286], [-8.81, 5.008, 6.302], [-2.518, 5.039, 7.044], [-2.544, 2.53, 7.064], [-5.015, 2.51, 7.072], [-4.997, 5.031, 7.088], [-0.051, 5.044, 7.09], [-7.509, 2.516, 7.149], [-0.027, 2.53, 7.169], [-0.041, 0.018, 7.182], [-7.523, 5.01, 7.207], [-2.497, 3.812, 7.941], [-2.675, 1.268, 7.956], [-2.539, 6.27, 7.965], [-4.916, 3.761, 7.97], [-4.998, 6.282, 7.972], [-0.012, 3.806, 8.025], [-7.55, 6.303, 8.032], [-0.218, 1.311, 8.101], [-7.339, 3.714, 8.146], [-3.665, 3.777, 8.782], [-1.559, 1.315, 8.795], [-3.884, 1.248, 8.812], [-6.242, 6.364, 8.806], [-3.776, 6.239, 8.817], [-1.284, 3.829, 8.83], [-6.049, 3.749, 8.849], [1.279, 3.811, 8.901], [0.474, 1.283, 9.331], [-8.209, 2.738, 10.246], [-2.23, 2.63, 10.387], [-6.603, 5.086, 10.419], [-5.624, 2.401, 10.448], [-0.928, 0.26, 10.481], [-4.012, 4.899, 10.477], [-1.255, 5.085, 10.545], [0.69, 2.782, 10.679], [-4.032, 2.324, 12.734], [-2.766, 4.829, 12.747], [0.29, 5.358, 12.761], [-4.699, 6.719, 12.744], [-0.953, 2.821, 12.76], [-5.87, 4.192, 12.799], [-9.144, 3.411, 12.796], [-7.875, 5.958, 12.845], [-0.615, 0.657, 14.995], [0.652, 3.168, 14.98], [-2.508, 2.574, 14.957], [-1.239, 5.088, 14.972], [-5.65, 1.944, 14.964], [-4.38, 4.48, 14.988], [-7.525, 3.797, 15.011], [-6.277, 6.324, 15.014], [0.332, 5.398, 17.18], [-0.937, 2.87, 17.19], [-4.09, 2.27, 17.233], [-2.804, 4.796, 17.214], [-4.704, 6.655, 17.243], [-5.951, 4.117, 17.229], [-9.106, 3.493, 17.208], [-7.847, 5.994, 17.223]]}, "structure_relaxed_in_r2scan": {"lattice_angstrom": [[2.518, 5.035, 0.0], [-10.071, 2.518, 0.0], [3.557, -1.839, 31.383]], "species": ["Mo", "Mo", "Mo", "Mo", "Mo", "Mo", "Mo", "Mo", "Mo", "Mo", "Mo", "Mo", "Mo", "Mo", "Mo", "Mo", "N", "N", "N", "N", "N", "N", "N", "N", "N", "C", "C", "C", "C", "C", "C", "C", "C", "C", "C", "C", "C", "C", "C", "C", "C", "C", "C", "C", "C", "C", "C", "C", "C", "C", "C", "C", "C", "C", "C", "C", "C", "C", "C", "C", "C", "C", "C", "C", "C", "C", "C", "C", "C", "C", "C", "C", "C", "C", "C", "C", "C", "C", "C", "C", "C", "C", "C", "C", "C", "C", "C", "C", "C", "C", "C", "C", "C", "C", "C", "C", "C", "C", "C", "C", "C", "C", "C", "C", "C", "C", "C", "C", "C", "C", "C", "C", "C", "C", "C", "C", "C", "C", "C", "C", "C", "C", "C", "C", "C", "C", "C", "C", "C", "C", "C", "C", "C", "C", "C", "C", "C", "C", "C", "C", "C", "C", "C", "C", "C", "C", "C", "C", "C", "C", "C", "C", "C", "C", "C", "C", "C", "C", "C", "C", "C", "C", "C", "C", "C", "C", "C", "C", "C", "C", "C", "C", "C", "C", "C", "C", "C", "C", "C", "C", "C", "C", "C", "C", "C", "C", "C", "N", "N", "N", "N", "N", "N", "N", "N", "N", "Mo", "Mo", "Mo", "Mo", "Mo", "Mo", "Mo", "Mo", "Mo", "Mo", "Mo", "Mo", "Mo", "Mo", "Mo", "Mo", "Mo", "Mo", "Mo", "Mo", "Mo", "Mo", "Mo", "Mo", "Mo", "Mo", "Mo", "Mo", "Mo", "Mo", "Mo", "Mo"], "cartesian_positions_angstrom": [[0.241, 5.627, -11.934], [-2.97, 4.997, -11.997], [-6.123, 4.336, -11.967], [-4.226, 2.497, -11.958], [-4.86, 6.851, -11.99], [-7.945, 6.296, -11.879], [-1.001, 3.064, -11.892], [-9.216, 3.753, -11.845], [-7.616, 4.034, -9.782], [-4.664, 4.106, -9.695], [-6.036, 1.52, -9.655], [-1.883, 3.929, -9.694], [-3.375, 1.39, -9.642], [-6.327, 6.524, -9.628], [0.893, 3.825, -9.549], [-0.596, 1.47, -9.152], [-7.268, 2.491, -8.546], [-4.727, 2.519, -8.494], [-2.283, 2.464, -8.347], [-6.207, 5.047, -8.015], [-3.736, 5.133, -7.99], [-8.627, 5.043, -7.973], [-1.26, 5.044, -7.958], [-9.197, 2.577, -7.892], [1.166, 5.066, -7.85], [-7.84, 2.548, -7.238], [0.157, 2.428, -7.217], [-4.99, 5.074, -7.146], [-7.472, 5.049, -7.125], [-2.5, 5.053, -7.128], [-4.513, 2.532, -7.097], [-0.058, 5.032, -7.082], [-2.833, 2.516, -7.021], [2.358, 4.996, -6.993], [-5.069, 6.325, -6.283], [-7.55, 3.769, -6.289], [-4.956, 3.79, -6.271], [-0.013, 3.724, -6.273], [-4.971, 1.28, -6.253], [-2.532, 3.785, -6.219], [-0.011, 1.255, -6.198], [-2.563, 1.255, -6.183], [-7.569, 6.264, -6.177], [-6.272, 3.748, -5.397], [-3.767, 6.346, -5.396], [-1.263, 3.746, -5.361], [-6.295, 6.293, -5.334], [-8.807, 3.765, -5.335], [-1.273, 1.28, -5.333], [1.239, 3.74, -5.33], [-3.765, 3.822, -5.311], [-3.78, 1.236, -5.288], [-6.286, 2.523, -4.473], [-6.287, 5.026, -4.469], [-3.776, 5.062, -4.456], [1.252, 5.03, -4.453], [-8.804, 2.51, -4.444], [-1.268, 2.515, -4.446], [-1.256, 5.02, -4.441], [1.251, 2.505, -4.442], [-3.778, 2.526, -4.432], [-7.553, 2.518, -3.561], [-7.553, 5.036, -3.561], [-5.036, 2.518, -3.561], [-5.036, 5.036, -3.561], [-2.518, 2.518, -3.561], [-2.518, 5.036, -3.561], [0.0, 0.0, -3.561], [0.0, 2.518, -3.561], [0.0, 5.036, -3.561], [-7.553, 3.777, -2.67], [-7.553, 6.294, -2.67], [-5.036, 3.777, -2.67], [-5.036, 6.294, -2.67], [-2.518, 3.777, -2.67], [-5.036, 1.259, -2.67], [0.0, 1.259, -2.67], [0.0, 3.777, -2.67], [-2.518, 1.259, -2.67], [-3.777, 6.294, -1.78], [-6.294, 3.777, -1.78], [-3.777, 1.259, -1.78], [-3.777, 3.777, -1.78], [-1.259, 1.259, -1.78], [-1.259, 3.777, -1.78], [-6.294, 6.294, -1.78], [-8.812, 3.777, -1.78], [1.259, 3.777, -1.78], [-6.294, 2.518, -0.89], [-6.294, 5.036, -0.89], [-3.777, 2.518, -0.89], [-3.777, 5.036, -0.89], [-1.259, 2.518, -0.89], [-1.259, 5.036, -0.89], [-8.812, 2.518, -0.89], [1.259, 2.518, -0.89], [1.259, 5.036, -0.89], [-2.518, 5.036, 0.0], [-5.036, 2.518, 0.0], [0.0, 5.036, 0.0], [-2.518, 2.518, 0.0], [0.0, 0.0, 0.0], [0.0, 2.518, 0.0], [-5.036, 5.036, 0.0], [-7.553, 2.518, 0.0], [-7.553, 5.036, 0.0], [-2.518, 6.294, 0.89], [-5.036, 3.777, 0.89], [-2.518, 1.259, 0.89], [-2.518, 3.777, 0.89], [0.0, 1.259, 0.89], [0.0, 3.777, 0.89], [-5.036, 6.294, 0.89], [-7.553, 3.777, 0.89], [-7.553, 6.294, 0.89], [-1.259, 3.777, 1.78], [-3.777, 1.259, 1.78], [1.259, 3.777, 1.78], [-1.259, 1.259, 1.78], [-6.294, 6.294, 1.78], [-8.812, 3.777, 1.78], [-3.777, 3.777, 1.78], [-3.777, 6.294, 1.78], [-6.294, 3.777, 1.78], [-1.259, 5.036, 2.67], [-3.777, 2.518, 2.67], [1.259, 5.036, 2.67], [-1.259, 2.518, 2.67], [-8.812, 2.518, 2.67], [1.259, 2.518, 2.67], [-3.777, 5.036, 2.67], [-6.294, 2.518, 2.67], [-6.294, 5.036, 2.67], [0.0, 2.518, 3.561], [0.0, 5.036, 3.561], [-7.553, 5.036, 3.561], [0.0, 0.0, 3.561], [-5.036, 5.036, 3.561], [-7.553, 2.518, 3.561], [-2.518, 2.518, 3.561], [-2.518, 5.036, 3.561], [-5.036, 2.518, 3.561], [-2.518, 6.296, 4.436], [-2.52, 3.772, 4.437], [-2.512, 1.258, 4.442], [-5.043, 3.779, 4.439], [0.003, 3.769, 4.459], [-5.037, 6.302, 4.454], [0.004, 1.258, 4.46], [-7.558, 3.779, 4.458], [-7.551, 6.295, 4.471], [-3.772, 1.258, 5.309], [-3.785, 3.777, 5.307], [-3.774, 6.299, 5.322], [-1.262, 3.768, 5.327], [-6.299, 3.782, 5.337], [-1.255, 1.252, 5.344], [1.262, 3.768, 5.373], [-6.294, 6.305, 5.373], [-8.813, 3.782, 5.375], [-3.78, 2.518, 6.185], [-1.266, 5.031, 6.187], [-3.77, 5.036, 6.185], [-6.288, 2.525, 6.214], [-1.265, 2.51, 6.228], [-6.288, 5.028, 6.248], [1.243, 5.04, 6.253], [-8.812, 2.553, 6.29], [-8.807, 5.01, 6.305], [-2.516, 5.037, 7.048], [-2.546, 2.528, 7.074], [-5.021, 2.507, 7.075], [-4.999, 5.027, 7.088], [-0.05, 5.037, 7.105], [-7.51, 2.531, 7.159], [-0.024, 2.526, 7.181], [-0.039, 0.032, 7.185], [-7.518, 5.009, 7.208], [-2.485, 3.808, 7.947], [-2.678, 1.271, 7.976], [-2.549, 6.264, 7.956], [-4.902, 3.758, 7.967], [-5.011, 6.281, 7.968], [-0.013, 3.8, 8.032], [-7.557, 6.311, 8.031], [-0.231, 1.308, 8.138], [-7.333, 3.724, 8.145], [-3.654, 3.762, 8.787], [-1.57, 1.328, 8.83], [-3.913, 1.261, 8.828], [-6.245, 6.357, 8.821], [-3.785, 6.239, 8.805], [-1.27, 3.812, 8.842], [-6.037, 3.738, 8.844], [1.263, 3.804, 8.894], [0.464, 1.247, 9.394], [-8.213, 2.697, 10.315], [-2.263, 2.672, 10.411], [-6.641, 5.053, 10.387], [-5.571, 2.336, 10.419], [-0.956, 0.229, 10.485], [-4.063, 4.913, 10.438], [-1.247, 5.078, 10.571], [0.752, 2.766, 10.714], [-4.047, 2.282, 12.742], [-2.797, 4.814, 12.728], [0.288, 5.33, 12.766], [-4.746, 6.647, 12.754], [-0.953, 2.787, 12.75], [-5.949, 4.12, 12.769], [-9.157, 3.364, 12.836], [-7.873, 5.917, 12.857], [-0.636, 0.624, 15.021], [0.62, 3.14, 14.997], [-2.53, 2.542, 14.961], [-1.262, 5.051, 15.004], [-5.661, 1.907, 14.983], [-4.408, 4.44, 15.009], [-7.559, 3.754, 15.045], [-6.299, 6.265, 15.039], [0.305, 5.359, 17.183], [-0.95, 2.838, 17.203], [-4.102, 2.241, 17.226], [-2.838, 4.745, 17.196], [-4.723, 6.599, 17.254], [-5.978, 4.077, 17.232], [-9.128, 3.46, 17.208], [-7.858, 5.965, 17.235]]}}, {"contact_face": "(110)", "contact_strains_percent": [6.1, -2.8], "area_angstrom2": 50.7, "formula": "C160Mo42N16", "electron_barrier_eV": 3.28, "hole_barrier_eV": 2.02, "interface_energy_J_per_m2": 2.75, "k_mesh": [4, 4, 1], "largest_force_eV_per_angstrom": 0.34, "relaxation_settled": true, "thickest_mixed_layer_angstrom": 0.0, "contact_atoms": 42, "contact_atoms_over_3.6_angstrom_from_the_semiconductors": 28, "structure_from_the_learned_potential": {"lattice_angstrom": [[-5.035, 5.035, 0.0], [-2.518, -7.553, 0.0], [-1.268, 2.152, 32.924]], "species": ["Mo", "Mo", "Mo", "Mo", "Mo", "Mo", "Mo", "Mo", "Mo", "Mo", "Mo", "Mo", "Mo", "Mo", "N", "N", "N", "N", "N", "N", "N", "N", "C", "C", "C", "C", "C", "C", "C", "C", "C", "C", "C", "C", "C", "C", "C", "C", "C", "C", "C", "C", "C", "C", "C", "C", "C", "C", "C", "C", "C", "C", "C", "C", "C", "C", "C", "C", "C", "C", "C", "C", "C", "C", "C", "C", "C", "C", "C", "C", "C", "C", "C", "C", "C", "C", "C", "C", "C", "C", "C", "C", "C", "C", "C", "C", "C", "C", "C", "C", "C", "C", "C", "C", "C", "C", "C", "C", "C", "C", "C", "C", "C", "C", "C", "C", "C", "C", "C", "C", "C", "C", "C", "C", "C", "C", "C", "C", "C", "C", "C", "C", "C", "C", "C", "C", "C", "C", "C", "C", "C", "C", "C", "C", "C", "C", "C", "C", "C", "C", "C", "C", "C", "C", "C", "C", "C", "C", "C", "C", "C", "C", "C", "C", "C", "C", "C", "C", "C", "C", "C", "C", "C", "C", "C", "C", "C", "C", "C", "C", "C", "C", "C", "C", "C", "C", "C", "C", "C", "C", "C", "C", "N", "N", "N", "N", "N", "N", "N", "N", "Mo", "Mo", "Mo", "Mo", "Mo", "Mo", "Mo", "Mo", "Mo", "Mo", "Mo", "Mo", "Mo", "Mo", "Mo", "Mo", "Mo", "Mo", "Mo", "Mo", "Mo", "Mo", "Mo", "Mo", "Mo", "Mo", "Mo", "Mo"], "cartesian_positions_angstrom": [[-2.644, -1.572, -14.53], [-2.636, 1.292, -14.533], [-5.17, -3.395, -14.516], [-5.173, 2.34, -14.49], [-2.628, -4.438, -14.502], [-5.178, -0.541, -14.454], [-2.611, -7.298, -14.436], [-1.406, -0.546, -12.429], [-3.895, 0.231, -12.327], [-3.932, -2.502, -12.319], [-3.849, -5.162, -12.307], [-1.402, -3.271, -12.245], [-3.918, 2.968, -12.246], [-6.566, -1.531, -11.794], [-4.932, 4.327, -11.113], [-2.49, 0.012, -10.658], [-5.083, -4.982, -10.637], [-2.578, -2.497, -10.632], [-2.534, -4.903, -10.624], [-5.085, 2.27, -10.616], [-5.036, -0.081, -10.577], [-5.096, -2.454, -10.553], [-5.042, 3.602, -9.88], [-2.45, -6.102, -9.822], [-2.517, 1.264, -9.813], [-2.523, -1.247, -9.802], [-5.058, -3.756, -9.772], [-2.54, -3.71, -9.774], [-5.044, 1.154, -9.752], [-5.001, -1.255, -9.71], [-3.748, -6.279, -8.958], [-1.247, -1.267, -8.943], [-3.791, 3.75, -8.911], [-3.764, 1.221, -8.881], [-3.79, -3.757, -8.879], [-6.284, -1.215, -8.862], [-1.266, -3.781, -8.858], [-3.751, -1.26, -8.861], [-1.236, 0.007, -8.055], [-6.317, -2.515, -8.017], [-3.782, 2.501, -8.004], [-3.779, -5.03, -8.016], [-1.252, -2.513, -8.007], [-3.749, -0.008, -7.983], [-3.764, -2.515, -7.985], [-6.292, 0.011, -7.96], [-0.002, 0.006, -7.13], [-5.033, -5.039, -7.115], [-5.034, -2.511, -7.117], [-2.495, 0.0, -7.12], [-5.035, 2.524, -7.105], [-2.508, -2.522, -7.102], [-2.524, -5.034, -7.106], [-5.02, 0.003, -7.095], [-2.507, -3.779, -6.216], [-2.5, -1.257, -6.227], [-5.036, -3.77, -6.229], [-2.52, -6.291, -6.224], [-5.036, -1.257, -6.214], [-2.504, 1.255, -6.228], [-5.028, 1.258, -6.218], [-5.039, 3.788, -6.227], [-3.766, -1.255, -5.337], [-3.767, 1.269, -5.34], [-6.295, -1.258, -5.331], [-1.25, -3.775, -5.326], [-6.294, -3.774, -5.345], [-3.773, -6.29, -5.335], [-3.77, -3.772, -5.341], [-1.255, -1.257, -5.332], [-3.777, -2.516, -4.45], [-3.776, 0.009, -4.451], [-6.295, -2.52, -4.449], [-6.295, 0.002, -4.445], [-3.776, 2.525, -4.449], [-3.778, -5.03, -4.449], [-1.258, -2.514, -4.444], [-1.259, 0.004, -4.447], [-2.518, -5.036, -3.561], [-2.518, -2.518, -3.561], [-2.518, 0.0, -3.561], [-5.036, -2.518, -3.561], [-5.036, 0.0, -3.561], [-5.036, 2.518, -3.561], [-2.518, -7.553, -3.561], [-5.036, -5.036, -3.561], [-2.518, -3.777, -2.67], [-2.518, -1.259, -2.67], [-2.518, 1.259, -2.67], [-5.036, -1.259, -2.67], [-5.036, 1.259, -2.67], [-5.036, 3.777, -2.67], [-2.518, -6.294, -2.67], [-5.036, -3.777, -2.67], [-6.294, -1.259, -1.78], [-6.294, 1.259, -1.78], [-1.259, -1.259, -1.78], [-3.777, -3.777, -1.78], [-3.777, -1.259, -1.78], [-3.777, 1.259, -1.78], [-6.294, -3.777, -1.78], [-1.259, 1.259, -1.78], [-6.294, 0.0, -0.89], [-1.259, -2.518, -0.89], [-1.259, 0.0, -0.89], [-3.777, -2.518, -0.89], [-3.777, 0.0, -0.89], [-3.777, 2.518, -0.89], [-6.294, -2.518, -0.89], [-3.777, -5.036, -0.89], [-5.036, -2.518, 0.0], [-5.036, 0.0, 0.0], [-5.036, 2.518, 0.0], [-2.518, -5.036, 0.0], [-2.518, -2.518, 0.0], [-2.518, 0.0, 0.0], [-5.036, -5.036, 0.0], [-2.518, -7.553, 0.0], [-5.036, -1.259, 0.89], [-5.036, 1.259, 0.89], [-5.036, 3.777, 0.89], [-2.518, -3.777, 0.89], [-2.518, -1.259, 0.89], [-2.518, 1.259, 0.89], [-5.036, -3.777, 0.89], [-2.518, -6.294, 0.89], [-3.777, -3.777, 1.78], [-3.777, -1.259, 1.78], [-3.777, 1.259, 1.78], [-6.294, -1.259, 1.78], [-6.294, 1.259, 1.78], [-1.259, -1.259, 1.78], [-1.259, 1.259, 1.78], [-6.294, -3.777, 1.78], [-3.777, -2.518, 2.67], [-3.777, 0.0, 2.67], [-3.777, 2.518, 2.67], [-6.294, 0.0, 2.67], [-1.259, -2.518, 2.67], [-1.259, 0.0, 2.67], [-3.777, -5.036, 2.67], [-6.294, -2.518, 2.67], [-2.518, -5.036, 3.561], [-2.518, -2.518, 3.561], [-2.518, 0.0, 3.561], [-5.036, -2.518, 3.561], [-5.036, 0.0, 3.561], [-5.036, 2.518, 3.561], [-2.518, -7.553, 3.561], [-5.036, -5.036, 3.561], [-2.513, -3.772, 4.434], [-5.035, -3.778, 4.441], [-5.03, -1.262, 4.447], [-2.516, -1.259, 4.452], [-5.039, 3.771, 4.457], [-5.022, 1.258, 4.457], [-2.532, -6.292, 4.454], [-2.522, 1.26, 4.465], [-3.777, -3.765, 5.303], [-6.277, 1.254, 5.318], [-6.295, -1.263, 5.319], [-3.77, -1.254, 5.344], [-3.775, 3.768, 5.348], [-1.264, -1.269, 5.351], [-1.291, 1.262, 5.36], [-3.759, 1.249, 5.384], [-3.789, -2.521, 6.192], [-6.287, -0.002, 6.19], [-3.776, -4.989, 6.197], [-6.309, -2.507, 6.207], [-1.249, -2.553, 6.215], [-1.28, -0.022, 6.255], [-3.786, -0.016, 6.281], [-3.757, 2.515, 6.289], [-2.495, -5.032, 7.042], [-2.53, -2.632, 7.08], [-0.021, 0.017, 7.1], [-5.061, -2.462, 7.104], [-5.042, 2.518, 7.15], [-5.062, 0.013, 7.132], [-4.978, -4.847, 7.149], [-2.54, -0.177, 7.208], [-2.58, -6.235, 7.878], [-2.515, -3.863, 7.908], [-2.57, -1.513, 7.939], [-5.068, -3.653, 7.954], [-5.104, -1.243, 7.956], [-5.092, 3.829, 7.964], [-5.022, 1.266, 7.991], [-2.42, 0.548, 8.442], [-4.056, -5.307, 9.117], [-3.927, -2.01, 9.571], [-1.411, -0.818, 9.572], [-3.861, 3.642, 9.637], [-6.459, -1.248, 9.649], [-1.386, -3.557, 9.661], [-3.93, 0.713, 9.76], [-2.619, 1.513, 11.774], [-2.669, -4.319, 11.795], [-2.661, -1.437, 11.828], [-5.152, -3.182, 11.836], [-2.661, -7.177, 11.851], [-5.162, 2.548, 11.871], [-5.168, -0.316, 11.866], [-3.904, 3.431, 14.006], [-1.39, -0.497, 14.006], [-1.392, -3.389, 14.009], [-6.428, -1.238, 14.01], [-3.896, 0.562, 14.019], [-3.91, -2.316, 14.002], [-3.898, -5.175, 14.014], [-5.169, 2.546, 16.255], [-2.648, -1.424, 16.256], [-2.645, -4.283, 16.243], [-2.651, -7.154, 16.253], [-5.17, -0.335, 16.248], [-5.163, -3.223, 16.259], [-2.637, 1.461, 16.24]]}, "structure_relaxed_in_r2scan": {"lattice_angstrom": [[-5.035, 5.035, 0.0], [-2.518, -7.553, 0.0], [-1.265, 2.164, 32.922]], "species": ["Mo", "Mo", "Mo", "Mo", "Mo", "Mo", "Mo", "Mo", "Mo", "Mo", "Mo", "Mo", "Mo", "Mo", "N", "N", "N", "N", "N", "N", "N", "N", "C", "C", "C", "C", "C", "C", "C", "C", "C", "C", "C", "C", "C", "C", "C", "C", "C", "C", "C", "C", "C", "C", "C", "C", "C", "C", "C", "C", "C", "C", "C", "C", "C", "C", "C", "C", "C", "C", "C", "C", "C", "C", "C", "C", "C", "C", "C", "C", "C", "C", "C", "C", "C", "C", "C", "C", "C", "C", "C", "C", "C", "C", "C", "C", "C", "C", "C", "C", "C", "C", "C", "C", "C", "C", "C", "C", "C", "C", "C", "C", "C", "C", "C", "C", "C", "C", "C", "C", "C", "C", "C", "C", "C", "C", "C", "C", "C", "C", "C", "C", "C", "C", "C", "C", "C", "C", "C", "C", "C", "C", "C", "C", "C", "C", "C", "C", "C", "C", "C", "C", "C", "C", "C", "C", "C", "C", "C", "C", "C", "C", "C", "C", "C", "C", "C", "C", "C", "C", "C", "C", "C", "C", "C", "C", "C", "C", "C", "C", "C", "C", "C", "C", "C", "C", "C", "C", "C", "C", "C", "C", "N", "N", "N", "N", "N", "N", "N", "N", "Mo", "Mo", "Mo", "Mo", "Mo", "Mo", "Mo", "Mo", "Mo", "Mo", "Mo", "Mo", "Mo", "Mo", "Mo", "Mo", "Mo", "Mo", "Mo", "Mo", "Mo", "Mo", "Mo", "Mo", "Mo", "Mo", "Mo", "Mo"], "cartesian_positions_angstrom": [[-2.684, -1.545, -14.551], [-2.666, 1.302, -14.558], [-5.211, -3.363, -14.517], [-5.192, 2.352, -14.509], [-2.671, -4.421, -14.51], [-5.216, -0.518, -14.45], [-2.646, -7.305, -14.479], [-1.398, -0.539, -12.439], [-3.922, 0.235, -12.318], [-3.968, -2.496, -12.326], [-3.85, -5.189, -12.321], [-1.447, -3.278, -12.245], [-3.924, 2.932, -12.248], [-6.577, -1.599, -11.812], [-4.933, 4.299, -11.121], [-2.5, 0.003, -10.666], [-5.075, -4.983, -10.634], [-2.584, -2.495, -10.63], [-2.528, -4.875, -10.63], [-5.098, 2.254, -10.613], [-5.047, -0.104, -10.561], [-5.106, -2.464, -10.55], [-5.053, 3.579, -9.883], [-2.436, -6.099, -9.855], [-2.518, 1.259, -9.816], [-2.524, -1.25, -9.803], [-5.06, -3.758, -9.768], [-2.547, -3.71, -9.768], [-5.051, 1.134, -9.755], [-5.003, -1.262, -9.695], [-3.742, -6.272, -8.978], [-1.254, -1.268, -8.95], [-3.799, 3.74, -8.925], [-3.769, 1.224, -8.889], [-3.792, -3.763, -8.881], [-6.294, -1.218, -8.872], [-1.272, -3.791, -8.866], [-3.751, -1.266, -8.862], [-1.232, 0.009, -8.067], [-6.325, -2.518, -8.03], [-3.784, 2.499, -8.01], [-3.776, -5.035, -8.019], [-1.249, -2.52, -8.018], [-3.751, -0.009, -7.988], [-3.764, -2.522, -7.99], [-6.294, 0.006, -7.969], [-0.006, -0.001, -7.136], [-5.036, -5.04, -7.126], [-5.04, -2.515, -7.131], [-2.492, -0.002, -7.128], [-5.038, 2.517, -7.116], [-2.504, -2.522, -7.111], [-2.522, -5.036, -7.109], [-5.025, 0.002, -7.1], [-2.522, -3.778, -6.22], [-2.509, -1.262, -6.228], [-5.037, -3.774, -6.24], [-2.52, -6.297, -6.231], [-5.039, -1.261, -6.225], [-2.512, 1.256, -6.235], [-5.034, 1.258, -6.224], [-5.03, 3.778, -6.236], [-3.776, -1.258, -5.337], [-3.775, 1.26, -5.34], [-6.295, -1.261, -5.337], [-1.259, -3.777, -5.336], [-6.289, -3.777, -5.341], [-3.776, -6.301, -5.341], [-3.782, -3.775, -5.338], [-1.253, -1.264, -5.343], [-3.776, -2.519, -4.45], [-3.776, 0.003, -4.45], [-6.296, -2.518, -4.45], [-6.296, -0.001, -4.449], [-3.776, 2.517, -4.45], [-3.776, -5.038, -4.454], [-1.258, -2.52, -4.448], [-1.259, -0.007, -4.451], [-2.518, -5.036, -3.561], [-2.518, -2.518, -3.561], [-2.518, 0.0, -3.561], [-5.036, -2.518, -3.561], [-5.036, 0.0, -3.561], [-5.036, 2.518, -3.561], [-2.518, -7.553, -3.561], [-5.036, -5.036, -3.561], [-2.518, -3.777, -2.67], [-2.518, -1.259, -2.67], [-2.518, 1.259, -2.67], [-5.036, -1.259, -2.67], [-5.036, 1.259, -2.67], [-5.036, 3.777, -2.67], [-2.518, -6.294, -2.67], [-5.036, -3.777, -2.67], [-6.294, -1.259, -1.78], [-6.294, 1.259, -1.78], [-1.259, -1.259, -1.78], [-3.777, -3.777, -1.78], [-3.777, -1.259, -1.78], [-3.777, 1.259, -1.78], [-6.294, -3.777, -1.78], [-1.259, 1.259, -1.78], [-6.294, 0.0, -0.89], [-1.259, -2.518, -0.89], [-1.259, 0.0, -0.89], [-3.777, -2.518, -0.89], [-3.777, 0.0, -0.89], [-3.777, 2.518, -0.89], [-6.294, -2.518, -0.89], [-3.777, -5.036, -0.89], [-5.036, -2.518, 0.0], [-5.036, 0.0, 0.0], [-5.036, 2.518, 0.0], [-2.518, -5.036, 0.0], [-2.518, -2.518, 0.0], [-2.518, 0.0, 0.0], [-5.036, -5.036, 0.0], [-2.518, -7.553, 0.0], [-5.036, -1.259, 0.89], [-5.036, 1.259, 0.89], [-5.036, 3.777, 0.89], [-2.518, -3.777, 0.89], [-2.518, -1.259, 0.89], [-2.518, 1.259, 0.89], [-5.036, -3.777, 0.89], [-2.518, -6.294, 0.89], [-3.777, -3.777, 1.78], [-3.777, -1.259, 1.78], [-3.777, 1.259, 1.78], [-6.294, -1.259, 1.78], [-6.294, 1.259, 1.78], [-1.259, -1.259, 1.78], [-1.259, 1.259, 1.78], [-6.294, -3.777, 1.78], [-3.777, -2.518, 2.67], [-3.777, 0.0, 2.67], [-3.777, 2.518, 2.67], [-6.294, 0.0, 2.67], [-1.259, -2.518, 2.67], [-1.259, 0.0, 2.67], [-3.777, -5.036, 2.67], [-6.294, -2.518, 2.67], [-2.518, -5.036, 3.561], [-2.518, -2.518, 3.561], [-2.518, 0.0, 3.561], [-5.036, -2.518, 3.561], [-5.036, 0.0, 3.561], [-5.036, 2.518, 3.561], [-2.518, -7.553, 3.561], [-5.036, -5.036, 3.561], [-2.512, -3.772, 4.434], [-5.038, -3.777, 4.442], [-5.036, -1.261, 4.441], [-2.519, -1.258, 4.451], [-5.035, 3.771, 4.458], [-5.022, 1.261, 4.46], [-2.526, -6.296, 4.453], [-2.521, 1.256, 4.464], [-3.778, -3.77, 5.306], [-6.278, 1.25, 5.322], [-6.292, -1.257, 5.32], [-3.776, -1.257, 5.341], [-3.774, 3.778, 5.353], [-1.265, -1.276, 5.344], [-1.288, 1.26, 5.361], [-3.754, 1.262, 5.389], [-3.791, -2.526, 6.198], [-6.273, -0.005, 6.196], [-3.774, -4.994, 6.208], [-6.309, -2.498, 6.212], [-1.252, -2.554, 6.221], [-1.286, -0.034, 6.253], [-3.771, -0.013, 6.28], [-3.746, 2.533, 6.3], [-2.484, -5.039, 7.036], [-2.534, -2.642, 7.088], [-0.027, 0.016, 7.096], [-5.064, -2.451, 7.105], [-5.035, 2.519, 7.144], [-5.044, 0.013, 7.134], [-4.961, -4.841, 7.18], [-2.535, -0.201, 7.217], [-2.594, -6.245, 7.884], [-2.535, -3.878, 7.899], [-2.584, -1.525, 7.949], [-5.05, -3.624, 7.962], [-5.098, -1.234, 7.966], [-5.08, 3.83, 7.968], [-5.018, 1.266, 8.0], [-2.415, 0.522, 8.453], [-4.069, -5.368, 9.137], [-3.967, -2.013, 9.59], [-1.408, -0.844, 9.578], [-3.859, 3.609, 9.655], [-6.489, -1.234, 9.661], [-1.404, -3.54, 9.65], [-3.918, 0.719, 9.772], [-2.652, 1.51, 11.814], [-2.708, -4.284, 11.788], [-2.68, -1.421, 11.845], [-5.196, -3.152, 11.836], [-2.696, -7.142, 11.852], [-5.18, 2.563, 11.897], [-5.206, -0.276, 11.876], [-3.925, 3.466, 14.027], [-1.418, -0.486, 14.035], [-1.418, -3.36, 14.028], [-6.466, -1.206, 14.022], [-3.921, 0.581, 14.033], [-3.947, -2.272, 14.02], [-3.941, -5.14, 14.037], [-5.191, 2.574, 16.233], [-2.676, -1.387, 16.232], [-2.682, -4.245, 16.207], [-2.683, -7.134, 16.224], [-5.203, -0.313, 16.235], [-5.197, -3.171, 16.232], [-2.667, 1.5, 16.228]]}}], "run_times": ["structure search with the learned potential PET-MAD, 4 runs (200 to 246 atoms): 1,031 to 2,015 s each on 16 vCPUs (AMD EPYC, Intel Xeon).", "r²SCAN relaxation in our DFT code, 3 runs (218 to 246 atoms): 276 to 465 s each on 16 vCPUs (AMD EPYC, Intel Xeon).", "r²SCAN single point in our DFT code, 3 runs (218 to 246 atoms): 537 to 886 s each on 16 vCPUs (AMD EPYC)."]}